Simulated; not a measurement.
{"material": "amorphous Al₀.₈Sn₀.₂O₁.₃₇N₀.₁₅ on GaN", "family": "amorphous insulators on GaN and silicon carbide", "design": {"channel": "GaN", "host": "Al", "guest": "Sn", "share": 0.2, "nitrogen": 0.1}, "what": "one cell of amorphous Al₀.₈Sn₀.₂O₁.₃₇N₀.₁₅", "formula": "Al40Sn10N8O68", "method": "Quenched from the melt with the learned potential PET-MAD, which also gave the vibrations, and relaxed with its cell in r²SCAN (our DFT code). The gap with vibrations is from one snapshot, so its difference from the gap at rest is noisy. A gap is at Γ. It passes over one filled level for every 20 anions, and up to as many empty ones that are spread over fewer than ten atoms. The optical permittivity is from r²SCAN in VASP.", "check_against_measurements": {"summary": "Barriers for holes were compared with 18 photoemission values from three groups, mostly of simple oxides on GaN. A change of insulator within one group's values was 0.63 eV off, against 1.03 eV for predicting no change, but among the metal oxides alone it was hardly better than predicting no change. Barriers for electrons failed the same check (1.6 eV off, no better than no change), and oxynitrides, the interface's own dipole and the other properties are unchecked.", "properties": {"barrier for holes": {"bar": "missed, with an error in a change of 0.63 eV, where 0.5 was allowed and predicting no change gives 1.03", "least_change_taken_as_resolved": "0.65 eV"}}, "failed": {"barrier for electrons": "an error in a change of 1.63 eV, against a bar of 0.50 and 1.60 for predicting no change"}}, "known_limit": "Against 12 measured cases on GaN and SiC, ten of this method's conduction edges were within about 0.8 eV, as often high as low. MgO's was about 3 eV too low, and that of an oxide of Al and Ti 1.5 eV too high. So a change in the barrier for electrons between insulators was no better than predicting none.", "caveats": ["By our own rule, a cell is partly crystallised if its cations' strongest Bragg peak is over half a perfect crystal's. Glassy ones have 0.15 to 0.4 of it, and some lie between.", "The hybrid's gaps of these glasses can miss those of real films by about 2 eV either way. Silica's is 9.9 eV against a measured 8.9 (Afanas'ev and Stesmans, 2000), and MgO's barriers on GaN are 2.3 eV for holes and 0.1 for electrons, against a measured 1.2 and 2.8 (Supardan and colleagues, 2019)."], "quench_ps": 14.7, "partly_crystallised": false, "gap_ev": {"r2scan": 2.858, "hse06": 3.83, "dielectric_dependent_pbe0": 5.143, "dielectric_dependent_pbe0_with_vibrations": 5.019}, "cations": {"Al": {"anions_around": 4.55, "median_bond_angstrom": 1.831}, "Sn": {"anions_around": 5.3, "median_bond_angstrom": 2.048}}, "largest_force_left_ev_angstrom": 0.048, "structure_from_learned_potential": {"lattice_angstrom": [[11.412, 0.0, 0.0], [0.0, 11.412, 0.0], [0.0, 0.0, 11.412]], "sites_fractional": [["Al", 0.5099, 0.832, 0.4475], ["Al", 0.1375, 0.5089, 0.6229], ["O", 0.6324, 0.5763, 0.6764], ["O", 0.8179, 0.3939, 0.7871], ["Al", 0.0718, 0.0721, 0.8198], ["Al", 0.4902, 0.0885, 0.5747], ["O", 0.4054, 0.3899, 0.3868], ["Al", 0.0076, 0.6734, 0.44], ["Sn", 0.7188, 0.1643, 0.0264], ["O", 0.8534, 0.1898, 0.4873], ["O", 0.3381, 0.0554, 0.5379], ["N", 0.4637, 0.7237, 0.5568], ["Al", 0.3132, 0.3941, 0.5141], ["O", 0.9612, 0.2347, 0.691], ["Al", 0.9455, 0.3031, 0.8337], ["O", 0.3421, 0.6033, 0.2552], ["Al", 0.7148, 0.2654, 0.8041], ["O", 0.5477, 0.7644, 0.8388], ["Al", 0.2111, 0.5707, 0.3317], ["O", 0.9196, 0.3288, 0.3301], ["O", 0.7277, 0.723, 0.1036], ["O", 0.4283, 0.4573, 0.6113], ["Al", 0.9125, 0.4183, 0.4582], ["O", 0.9405, 0.0566, 0.2341], ["N", 0.2193, 0.6349, 0.7281], ["O", 0.1596, 0.0419, 0.0866], ["O", 0.1352, 0.4535, 0.2699], ["Sn", 0.0194, 0.918, 0.5822], ["Al", 0.5765, 0.0492, 0.3079], ["O", 0.2606, 0.8176, 0.1796], ["O", 0.1315, 0.7014, 0.3448], ["Al", 0.7684, 0.4924, 0.681], ["O", 0.5443, 0.6765, 0.232], ["O", 0.1163, 0.2229, 0.1982], ["O", 0.0591, 0.4129, 0.8269], ["Al", 0.7003, 0.3751, 0.1579], ["Al", 0.9737, 0.6691, 0.7287], ["O", 0.5876, 0.529, 0.4352], ["O", 0.2039, 0.5183, 0.9983], ["Al", 0.5252, 0.2863, 0.4003], ["O", 0.7846, 0.4127, 0.5497], ["N", 0.429, 0.483, 0.9526], ["Al", 0.5264, 0.5749, 0.5668], ["Al", 0.2233, 0.8416, 0.3402], ["Al", 0.3358, 0.3685, 0.0213], ["O", 0.2251, 0.3749, 0.6594], ["O", 0.5711, 0.1138, 0.1403], ["Al", 0.093, 0.0717, 0.2189], ["O", 0.0362, 0.4034, 0.5491], ["Al", 0.8704, 0.9454, 0.1493], ["O", 0.4671, 0.9951, 0.9552], ["Al", 0.4366, 0.8465, 0.9123], ["O", 0.7329, 0.1869, 0.6711], ["O", 0.5518, 0.3713, 0.2136], ["N", 0.1895, 0.1448, 0.7292], ["O", 0.7378, 0.9877, 0.0626], ["Sn", 0.1014, 0.2417, 0.5867], ["O", 0.8369, 0.972, 0.5677], ["Al", 0.4057, 0.754, 0.2079], ["O", 0.5701, 0.9101, 0.2296], ["Al", 0.7162, 0.266, 0.5346], ["O", 0.0098, 0.3734, 0.0557], ["O", 0.9813, 0.5874, 0.0874], ["O", 0.3261, 0.3254, 0.1766], ["Al", 0.3025, 0.0369, 0.6889], ["Al", 0.4855, 0.3329, 0.6849], ["O", 0.0013, 0.6403, 0.8792], ["Al", 0.2267, 0.0926, 0.4409], ["Al", 0.6302, 0.722, 0.9828], ["O", 0.6544, 0.5826, 0.9134], ["O", 0.3835, 0.8245, 0.3525], ["O", 0.1335, 0.9419, 0.8756], ["O", 0.4678, 0.1662, 0.3154], ["O", 0.8261, 0.6364, 0.711], ["O", 0.5051, 0.8034, 0.0525], ["O", 0.2335, 0.5306, 0.4855], ["N", 0.5358, 0.2429, 0.5577], ["O", 0.4354, 0.2373, 0.0109], ["O", 0.2228, 0.2889, 0.9527], ["O", 0.0291, 0.6199, 0.5885], ["O", 0.9418, 0.8116, 0.4604], ["O", 0.3927, 0.2653, 0.789], ["Sn", 0.3116, 0.5994, 0.8899], ["Al", 0.5687, 0.964, 0.08], ["O", 0.7829, 0.4912, 0.1952], ["Sn", 0.9535, 0.4604, 0.209], ["Al", 0.4615, 0.234, 0.1647], ["Al", 0.0545, 0.5028, 0.9613], ["O", 0.6613, 0.3519, 0.0108], ["O", 0.5992, 0.371, 0.7799], ["O", 0.6576, 0.7913, 0.4053], ["Sn", 0.2979, 0.7381, 0.5989], ["Sn", 0.1576, 0.8754, 0.0429], ["O", 0.6205, 0.1567, 0.8792], ["O", 0.8274, 0.2156, 0.9009], ["O", 0.5459, 0.9869, 0.4658], ["O", 0.7781, 0.2388, 0.1738], ["O", 0.9377, 0.5525, 0.3776], ["O", 0.032, 0.181, 0.9177], ["O", 0.0442, 0.8056, 0.7147], ["O", 0.1889, 0.9993, 0.3223], ["O", 0.2834, 0.8839, 0.7083], ["Al", 0.1785, 0.8123, 0.8005], ["Al", 0.5808, 0.4483, 0.9179], ["O", 0.4517, 0.0598, 0.728], ["N", 0.2842, 0.7796, 0.9268], ["Sn", 0.8896, 0.7175, 0.0092], ["N", 0.9801, 0.8564, 0.0698], ["Al", 0.6838, 0.6791, 0.7849], ["O", 0.1852, 0.8417, 0.5029], ["Al", 0.6712, 0.7728, 0.242], ["Al", 0.4678, 0.1439, 0.8797], ["Al", 0.1006, 0.2434, 0.0392], ["Al", 0.208, 0.3159, 0.2811], ["N", 0.2214, 0.2581, 0.4398], ["O", 0.7624, 0.7699, 0.8923], ["O", 0.7295, 0.0591, 0.3363], ["O", 0.9664, 0.0224, 0.7187], ["O", 0.0857, 0.0702, 0.5137], ["Al", 0.8184, 0.1981, 0.327], ["O", 0.8123, 0.8479, 0.2571], ["Sn", 0.4934, 0.5196, 0.2952], ["O", 0.6797, 0.2773, 0.3815], ["Al", 0.8673, 0.1184, 0.6322], ["Al", 0.2373, 0.2859, 0.7976], ["Sn", 0.7891, 0.9109, 0.417]]}, "structure_after_r2scan": {"lattice_angstrom": [[11.494, 0.089, 0.103], [0.089, 11.29, 0.196], [0.103, 0.196, 11.363]], "sites_fractional": [["Al", 0.5052, 0.8283, 0.4474], ["Al", 0.1111, 0.4929, 0.668], ["O", 0.6286, 0.5796, 0.6789], ["O", 0.8151, 0.3957, 0.7851], ["Al", 0.0704, 0.0734, 0.8139], ["Al", 0.4921, 0.0824, 0.5754], ["O", 0.406, 0.3899, 0.3908], ["Al", 0.0129, 0.6701, 0.4424], ["Sn", 0.7215, 0.1676, 0.0303], ["O", 0.8552, 0.1895, 0.4874], ["O", 0.3421, 0.0547, 0.5342], ["N", 0.4539, 0.7196, 0.5572], ["Al", 0.3092, 0.4059, 0.5161], ["O", 0.963, 0.2343, 0.6905], ["Al", 0.9433, 0.3072, 0.8294], ["O", 0.3452, 0.6073, 0.2419], ["Al", 0.7165, 0.2635, 0.8037], ["O", 0.5493, 0.7677, 0.8444], ["Al", 0.213, 0.5777, 0.3201], ["O", 0.9239, 0.3288, 0.3312], ["O", 0.7268, 0.7263, 0.1077], ["O", 0.426, 0.4555, 0.6149], ["Al", 0.915, 0.4178, 0.4595], ["O", 0.9414, 0.057, 0.2417], ["N", 0.2134, 0.6306, 0.7362], ["O", 0.1451, 0.0527, 0.0791], ["O", 0.1359, 0.4596, 0.2659], ["Sn", 0.0223, 0.9175, 0.5768], ["Al", 0.5801, 0.0489, 0.3101], ["O", 0.2626, 0.8283, 0.1747], ["O", 0.1291, 0.7069, 0.3348], ["Al", 0.7649, 0.4965, 0.6771], ["O", 0.5474, 0.6791, 0.2425], ["O", 0.1164, 0.2292, 0.1965], ["O", 0.0457, 0.4348, 0.8097], ["Al", 0.7012, 0.3761, 0.1623], ["Al", 0.964, 0.676, 0.7295], ["O", 0.5868, 0.5225, 0.4402], ["O", 0.2001, 0.5124, 0.9928], ["Al", 0.528, 0.2865, 0.4004], ["O", 0.7846, 0.4138, 0.5489], ["N", 0.4271, 0.4788, 0.9486], ["Al", 0.5242, 0.5747, 0.5694], ["Al", 0.2246, 0.8445, 0.3353], ["Al", 0.3308, 0.3668, 0.0179], ["O", 0.2233, 0.3726, 0.6632], ["O", 0.5755, 0.1174, 0.1419], ["Al", 0.0917, 0.0773, 0.2207], ["O", 0.0372, 0.4037, 0.5514], ["Al", 0.8717, 0.9475, 0.1573], ["O", 0.4702, 0.9931, 0.9636], ["Al", 0.4364, 0.8457, 0.9178], ["O", 0.7366, 0.1865, 0.6732], ["O", 0.5514, 0.3747, 0.2156], ["N", 0.1939, 0.1378, 0.7236], ["O", 0.7419, 0.9889, 0.0669], ["Sn", 0.1041, 0.2391, 0.5836], ["O", 0.8385, 0.9701, 0.5701], ["Al", 0.4098, 0.7586, 0.2026], ["O", 0.5747, 0.9101, 0.232], ["Al", 0.7169, 0.2659, 0.5332], ["O", 0.0081, 0.3737, 0.0459], ["O", 0.983, 0.5917, 0.0877], ["O", 0.3262, 0.327, 0.1758], ["Al", 0.3044, 0.0241, 0.6848], ["Al", 0.4913, 0.329, 0.6828], ["O", 0.9947, 0.6484, 0.8804], ["Al", 0.2328, 0.0953, 0.437], ["Al", 0.6307, 0.7196, 0.9879], ["O", 0.6525, 0.5804, 0.9183], ["O", 0.3833, 0.8262, 0.3474], ["O", 0.1313, 0.9398, 0.8724], ["O", 0.4714, 0.1675, 0.3177], ["O", 0.8199, 0.6408, 0.7094], ["O", 0.5003, 0.7957, 0.059], ["O", 0.2451, 0.5481, 0.4744], ["N", 0.5417, 0.2377, 0.5585], ["O", 0.4328, 0.2346, 0.0123], ["O", 0.2232, 0.288, 0.9439], ["O", 0.0275, 0.6156, 0.5974], ["O", 0.9426, 0.8085, 0.4637], ["O", 0.4012, 0.2539, 0.7866], ["Sn", 0.312, 0.6004, 0.8908], ["Al", 0.5751, 0.9673, 0.0834], ["O", 0.7847, 0.4918, 0.1931], ["Sn", 0.9544, 0.4616, 0.2083], ["Al", 0.4638, 0.2387, 0.1657], ["Al", 0.0508, 0.5091, 0.9589], ["O", 0.6598, 0.3502, 0.0153], ["O", 0.5993, 0.3695, 0.7798], ["O", 0.6573, 0.7864, 0.4138], ["Sn", 0.2851, 0.7177, 0.5889], ["Sn", 0.1544, 0.88, 0.0412], ["O", 0.6233, 0.1546, 0.8837], ["O", 0.8293, 0.2138, 0.9012], ["O", 0.5469, 0.9822, 0.4662], ["O", 0.7831, 0.2393, 0.1748], ["O", 0.9397, 0.5544, 0.3784], ["O", 0.0353, 0.1889, 0.9065], ["O", 0.0428, 0.8061, 0.7136], ["O", 0.1944, 0.006, 0.3177], ["O", 0.274, 0.8737, 0.6947], ["Al", 0.1772, 0.807, 0.7976], ["Al", 0.579, 0.446, 0.9174], ["O", 0.4511, 0.0443, 0.7284], ["N", 0.2847, 0.7811, 0.9261], ["Sn", 0.8873, 0.7254, 0.0117], ["N", 0.9783, 0.8612, 0.0714], ["Al", 0.6802, 0.6811, 0.7873], ["O", 0.1805, 0.8361, 0.4954], ["Al", 0.6739, 0.771, 0.2497], ["Al", 0.4722, 0.14, 0.8855], ["Al", 0.1009, 0.2383, 0.0336], ["Al", 0.2066, 0.3196, 0.2788], ["N", 0.2222, 0.2622, 0.4382], ["O", 0.7607, 0.7696, 0.8933], ["O", 0.7309, 0.0578, 0.3403], ["O", 0.9698, 0.0211, 0.7149], ["O", 0.09, 0.0706, 0.5085], ["Al", 0.8217, 0.1961, 0.3279], ["O", 0.8131, 0.8449, 0.2635], ["Sn", 0.4922, 0.5221, 0.3007], ["O", 0.6829, 0.2803, 0.3793], ["Al", 0.8693, 0.1173, 0.6329], ["Al", 0.25, 0.2703, 0.7918], ["Sn", 0.7871, 0.9047, 0.4246]]}, "run_times": ["r²SCAN and HSE06 on the channel's crystal in our DFT code (4 atoms): 11 s on 16 vCPUs (Intel Xeon).", "melt, quench and vibrations of the glass with PET-MAD, 6 runs (126 atoms): 1,376 to 3,179 s each on 4 vCPUs (AMD EPYC, Intel Xeon).", "r²SCAN relaxation of the glass in our DFT code, 6 runs (126 atoms): 186 to 390 s each on 16 vCPUs (Intel Xeon).", "levels of the glass in our DFT code, once with HSE06 and twice with dielectric-dependent PBE0, 6 runs (126 atoms): 310 to 476 s each on 16 vCPUs (Intel Xeon).", "melt and quench of the insulator on the channel with PET-MAD, 10 runs (303 atoms): 723 to 2,277 s each on 16 vCPUs (AMD EPYC, Intel Xeon).", "r²SCAN relaxation of the stack in our DFT code, 10 runs (393 atoms): 369 to 1,063 s each on 16 vCPUs (Intel Xeon)."]}